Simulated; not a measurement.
{"fragment": "Rh(EtCp)(chd)", "formula": "RhC13H17", "covered_by": "NH*, 9 in the cell, or 5.7 a nm²", "abbreviations": {"EtCp": "ethylcyclopentadienyl, C7H9", "chd": "1,3-cyclohexadiene, C6H8"}, "face": "Rh(111)", "about": "Part of a network of reactions for the thermal atomic layer deposition of Rh on itself. The slab was cut from the crystal at rev-vdW-DF2's lattice (a = 3.811 Å), and is 6.6 Å thick, with its lowest 50% of atoms held. In rev-vdW-DF2's tests of this slab with Cl, CO and an adatom, a finer k-mesh than the energies' moved an energy of adsorption by up to 0.01 eV (0.6%), a wider cell (where the site was the same) by 0.04 eV (2.1%), and more held layers by 0.06 eV (3.0%), where the percentages are of those energies' mean size. The clean slab has no moment in rev-vdW-DF2, but r²SCAN+rVV10 has a magnetic state that is 3 meV an atom lower, which isn't used.", "method": "Plane-wave PAW DFT in our DFT code. rev-vdW-DF2 made the structures and vibrations, from starts that learned potentials proposed, and r²SCAN+rVV10, optB88-vdW and RPBE are single points on those structures. optB88-vdW is close kin to rev-vdW-DF2, so their agreement shows little. RPBE has no dispersion, so it binds large fragments too weakly, to the slab and to each other. A star marks what is adsorbed. Energies are electronic, with no zero-point energy unless they say so. PET-MAD ran with D3 dispersion. The slab is Rh100, with its lowest 50 atoms held, in a cell of 1.57 nm² by 27.5 Å, with a dipole correction. Its k-mesh is 2×2 shifted for structures and 3×3 for energies, which are extrapolated from a Gaussian smearing of 0.2 eV. Each energy had a search for lower electronic states. rev-vdW-DF2's also tested for a magnet, and the other methods have spin only where it found one. In a bond or a structure the slab's atoms are marked (s) and the layer's (l), and z is from the slab's highest atom under the layer alone. Atoms count as bonded within 1.22 times the sum of their covalent radii plus 0.1 Å, and hollows of different stacking aren't told apart. Wavenumbers are with the slab held still, so by the reduced mass the stretch of a bond to one of its atoms is too low, by up to about half where that atom is much the lighter. The layer is held still too, so the stretch of a heavy atom's bond to one of its light atoms can be several times too low. The layer's copies are spectators, and whatever the equation names is added to them. Every structure has that same count, which stay whole on the slab but are arranged anew, and its energy is taken against the layer alone, as its own search arranged it, which needn't be the lowest way. What is added can squeeze the spectators into the rest of a small cell, which can cost more than on a wide face at this coverage. Only a metal atom that is added, bare or in a complex, may bond to spectators, and not if one of its ligands is their like. Any other bond to one counts as another species, and so as another step. Whether such a layer would form, or last at a process's temperature, isn't tested here.", "the_layer_alone_in_rev-vdW-DF2": {"copies_by_their_bonds": {"N to 3 Rh": 9}}, "known_errors": ["Against 9 binding energies of H, O and small molecules on Ru, Rh and Ir, derived from measurements, the mean absolute error was 0.33 eV (29% of the mean size) in rev-vdW-DF2, 0.49 (43%) in r²SCAN+rVV10, 0.33 (29%) in optB88-vdW and 0.29 (25%) in RPBE. In rev-vdW-DF2, all of them were too strong. RPBE's error is mostly that of NH₃ and two alkanes, which it binds too weakly or not at all. In rev-vdW-DF2, 7 differences between them of over 0.2 eV (0.61 on average) were 25% off, and 100% had the right sign. So rev-vdW-DF2 missed our pass mark (0.2 eV and 25%, with differences under 50% off and 85% right in sign). Trends between faces are barely tested. No measured case had a halogen, a precursor or a large ligand, or was on Mo or a compound.", "In all 26 whole reactions that were checked against tabulated enthalpies (of metal halides, carbonyls and RuO₄), all four methods put the way from the gaseous precursor to the film too far uphill, by a mean 1.6 to 1.9 eV a molecule (47% to 57% of the mean size). Their spread doesn't show this error, and how it's shared among the steps is unknown.", "That check is of clean faces. Among spectators only two values were checked, water's binding among O on Ru and CO's barrier to burning among O on Rh (with 0.44 of a layer, against the measured 0.5), and the mean absolute error was 0.18 eV (20% of the mean size) in rev-vdW-DF2, 0.33 (37%) in r²SCAN+rVV10, 0.18 (21%) in optB88-vdW and 0.27 (30%) in RPBE. These are too few for a pass.", "A lower arrangement may exist. A fragment that is no step's reactant has seldom had such a start.", "Of 161 random states and tops on covered faces, a search twice as long from another seed found one lower by over 0.1 eV for 29 (18%), by 1.12 eV at most, and only a higher one for 25. It found one for 1 of the 2 that had none.", "In 14 random cases with no spin in the narrower cells, VASP's r²SCAN+rVV10 gave the saddles' heights over their two ends within 0.008 eV of this program's on average (1.0% of their mean size), and 0.04 eV at worst."], "search": "The learned potential PET-MAD relaxed 56 starts, and then 64 changes to the lowest. The starts brought the free molecule down onto the layer or into a hole in it, or took its poses from the clean face, so a lower form may lie behind a barrier. Another learned potential relaxed the lowest again. DFT relaxed 5 of the proposed structures.", "reaction": "Rh(EtCp)(chd)(g) → Rh(EtCp)(chd)*", "its_energy_eV": {"covered": {"rev-vdW-DF2": -0.99, "r²SCAN+rVV10": -1.24, "optB88-vdW": -1.22, "RPBE": 0.42, "range": "1.66 eV, 172% of their mean size (0.25 eV without RPBE)", "signs": "differ, but only by RPBE's"}, "clean": {"rev-vdW-DF2": -1.5, "r²SCAN+rVV10": -1.91, "optB88-vdW": -1.52, "RPBE": 0.54}}, "rise_from_the_clean_face_eV": {"rev-vdW-DF2": 0.5, "r²SCAN+rVV10": 0.67, "optB88-vdW": 0.3, "RPBE": -0.12, "range": "0.79 eV, 199% of their mean size (0.37 eV without RPBE)", "signs": "differ, but only by RPBE's"}, "in_rev-vdW-DF2": {"bonded": "no bond to the slab", "bonded_on_the_clean_face": "C to 1 Rh (×4)", "bonds_to_the_slab_Å": "none, and the nearest contact is 2.61 Å", "own_bonds_Å": {"C2–C6": 1.53, "Rh1–C9": 2.24, "C6–C9": 1.5, "Rh1–C10": 2.23, "C9–C10": 1.44, "Rh1–C12": 2.29, "C10–C12": 1.43, "Rh1–C14": 2.26, "C12–C14": 1.42, "Rh1–C16": 2.21, "C9–C16": 1.43, "C14–C16": 1.44, "Rh1–C18": 2.12, "Rh1–C20": 2.11, "C18–C20": 1.43, "Rh1–C22": 2.15, "C20–C22": 1.44, "C22–C24": 1.51, "C24–C27": 1.54, "Rh1–C30": 2.16, "C18–C30": 1.44, "C27–C30": 1.52}, "bader_charge_e": -0.05, "bader_charges_e": {"Rh1": 0.45, "C2": 0.03, "C6": 0.06, "C9": -0.09, "C10": -0.13, "C12": -0.09, "C14": -0.1, "C16": -0.11, "C18": -0.12, "C20": -0.1, "C22": -0.08, "C24": 0.06, "C27": 0.05, "C30": -0.1}, "work_function_eV": {"the_layer_alone": 3.68, "with_it": 3.71}, "wavenumbers_cm-1": "18 34 37 45 52 66 69 89 122 132 147 164 203 250 269 303 338 363 381 393 409 452 516 550 576 589 623 646 771 772 781 802 816 826 832 847 856 869 883 889 891 923 967 983 997 1004 1010 1034 1040 1043 1048 1055 1096 1121 1158 1195 1211 1213 1242 1252 1296 1303 1311 1344 1358 1368 1381 1384 1402 1408 1428 1435 1436 1447 1454 1461 2873 2881 2895 2931 2933 2940 2958 2966 2999 3005 3029 3045 3050 3077 3122 3127 3145", "to_the_nearest_spectators_Å": ["H7–H(l) 2.26", "H7–H(l) 2.42", "H28–H(l) 2.71"], "structure_Å": "Rh1 0.00 0.00 4.63; C2 3.25 1.90 4.47; H3 3.27 1.99 5.56; H4 3.23 0.83 4.22; H5 4.19 2.32 4.08; C6 2.04 2.61 3.86; H7 2.07 2.54 2.76; H8 2.10 3.69 4.10; C9 0.70 2.10 4.32; C10 -0.43 1.86 3.47; H11 -0.42 1.93 2.38; C12 -1.59 1.62 4.28; H13 -2.59 1.43 3.91; C14 -1.17 1.65 5.64; H15 -1.80 1.48 6.51; C16 0.24 1.93 5.67; H17 0.84 2.03 6.57; C18 -0.39 -1.99 4.01; H19 -1.32 -2.25 3.50; C20 -0.29 -1.92 5.44; H21 -1.15 -2.12 6.09; C22 0.96 -1.42 5.92; H23 1.00 -1.15 6.98; C24 2.27 -1.91 5.33; H25 3.07 -1.20 5.61; H26 2.55 -2.88 5.79; C27 2.16 -2.03 3.80; H28 2.95 -1.45 3.30; H29 2.30 -3.07 3.46; C30 0.80 -1.54 3.34; H31 0.71 -1.39 2.25; H(l) 2.31 0.38 2.13; H(l) 3.77 4.14 2.13; H(l) 5.04 -2.70 2.12"}, "notes": ["Rh(EtCp)(chd)* is bound differently on the clean face (C to 1 Rh (×4)), so the two faces' values are of unlike states."], "run_times": ["a search for a fragment's layers with the learned potential PET-MAD (162 atoms): 2,649 s on 16 vCPUs (AMD EPYC).", "anneals by molecular dynamics, and relaxations with a learned potential, and not DFT (118 atoms): 111 s on one shared H100.", "relaxations with a learned potential, and not DFT, 2 runs (118 to 149 atoms): 1 s each on one shared H100.", "rev-vdW-DF2 relaxation of a slab in our DFT code, 9 runs (118 to 149 atoms): 83 to 1,450 s each on 16 vCPUs (AMD EPYC, Intel Xeon).", "rev-vdW-DF2 single point on a slab in our DFT code, with a search for lower electronic states, 4 runs (118 to 149 atoms): 78 to 4,017 s each on 16 vCPUs (AMD EPYC, Intel Xeon).", "a search for a fragment's poses with the learned potential PET-MAD (131 atoms): 1,600 s on 16 vCPUs (AMD EPYC).", "a search for a fragment's poses among spectators with the learned potential PET-MAD (149 atoms): 997 s on 16 vCPUs (Intel Xeon).", "r²SCAN+rVV10 single point on a slab in our DFT code, with a search for lower electronic states, 2 runs (118 to 149 atoms): 411 to 819 s each on 16 vCPUs (AMD EPYC, Intel Xeon).", "optB88-vdW single point on a slab in our DFT code, with a search for lower electronic states, 2 runs (118 to 149 atoms): 148 to 215 s each on 16 vCPUs (AMD EPYC, Intel Xeon).", "RPBE single point on a slab in our DFT code, with a search for lower electronic states, 2 runs (118 to 149 atoms): 116 to 180 s each on 16 vCPUs (AMD EPYC, Intel Xeon).", "rev-vdW-DF2 force constants of an adsorbate by finite differences in our DFT code, 6 runs (149 atoms): 1,221 to 3,594 s each on 16 vCPUs (AMD EPYC, Intel Xeon)."]}